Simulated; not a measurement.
{"formula": "AgP2", "space_group": "C2/m", "property": "Bader charges", "method": {"name": "r²SCAN, with Bader's analysis of the density", "program": "our DFT code", "known_error": "In our tests on over 100 crystals, our DFT code's and VASP's mean charges of an element differed by 0.01 e in the median, and by about 0.3 e at most, in perchlorates, where our DFT code's match a calculation with all the electrons."}, "notes": ["Sites are numbered by element in the order of the structure's list, and are given only where an element's atoms differ by 0.05 e or more.", "A Bader charge is not an oxidation state: in a salt it's usually smaller, and in an alloy it also counts how the atoms share the space.", "Our own script averages the atoms' charges, and gives any maximum of the density on a bond between two like atoms of a non-metal or metalloid to those atoms.", "Electrons between the atoms, as in an electride, count as an atom's unless the density has a maximum there."], "caution": "The crystal's structure or ground state is in some doubt; see the notes after the results.", "values": {"mean_charges_e": {"Ag": 0.24, "P": -0.12}, "charges_of_unlike_sites_e": {"P1": -0.2, "P2": -0.04}, "mean_basin_volumes_Å3": {"Ag": 19.1, "P": 17.8}}, "structure": {"cell": {"a": 13.272, "b": 3.296, "c": 5.027, "beta": 95.62}, "sites": [["Ag", "4i", 0.1727, 0, 0.3491], ["P", "4i", 0.1323, 0, 0.8346], ["P", "4i", 0.4814, 0, 0.2106]], "relaxed_in": "r²SCAN", "starting_structure": "a calculated one from the Alexandria database"}, "ground_state": {"method": "r²SCAN", "program": "our DFT code", "energy_above_hull_meV_per_atom": 84, "magnetic_order": "none"}, "notes_on_the_results": {"notes": ["The remaining notes are on the crystal's structure and ground state.", "Another structure of this formula, a measured one (COD 1509504) in space group P2_1/c, lies 83 meV per atom below the crystal."]}, "run_times": {"this_property": ["Our DFT code, r²SCAN single point with Bader charges (6 atoms, 864 k-points): 43 s on 4 vCPUs (Intel Xeon)."]}}